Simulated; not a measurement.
{"formula": "BaAu3Ge", "space_group": "P4/nmm", "property": "plasma frequency and Fermi velocity", "method": {"name": "r²SCAN", "program": "The DFT code and BoltzTraP2 26.3.1", "known_error": "In our tests on 28 metals, its plasma frequencies missed the measured ones by 13% in the median and were mostly too high, most of all in the magnets Fe and FeSn, at 1.7 and 2.6 times the measured."}, "notes": ["BoltzTraP2 interpolated the bands from 231 irreducible k-points. The sums over the Fermi surface are at 300 K, without spin–orbit coupling. The plasma frequency is Drude's, unscreened. All electrons are taken to have one mean free path λ, which isn't calculated. Correlations that make electrons heavier are left out."], "values": {"plasma_frequency_eV": 4.55, "rms_fermi_velocity_1e5_m_per_s": 6.01, "resistivity_times_mean_free_path_1e-16_ohm_m2": 17.1, "lowest_plasma_frequency_eV": 3.88, "highest_plasma_frequency_eV": 5.66, "resistivity_times_mean_free_path_along_best_axis_1e-16_ohm_m2": 12.1, "resistivity_times_mean_free_path_along_worst_axis_1e-16_ohm_m2": 21.5}, "structure": {"origin_choice": 2, "cell": {"a": 6.538, "c": 5.498}, "sites": [["Ba", "2a", 0.75, 0.25, 0], ["Au", "2c", 0.25, 0.25, 0.1764], ["Au", "4e", 0, 0, 0.5], ["Ge", "2c", 0.25, 0.25, 0.7145]], "relaxed_in": "r²SCAN", "starting_structure": "a calculated one from the Materials Cloud three-dimensional crystals database, as copied in the data set Massive Atomic Diversity"}, "ground_state": {"method": "r²SCAN", "program": "dft", "energy_above_hull_meV_per_atom": 0, "magnetic_order": "none"}, "notes_on_the_results": {"notes": ["The plasma frequency is 3.88 eV in the ab plane and 5.66 along c, with a root mean square of 4.55.", "The resistivity times λ is 21.5 × 10⁻¹⁶ Ω m² in the ab plane and 12.1 along c, with a harmonic mean of 17.1."]}, "run_times": {"this_property": ["r²SCAN single point with band energies (10 atoms, 180 k-points, bands at 42 k-points): 23 s on 4 vCPUs (AMD EPYC).", "r²SCAN single point with band energies, 4 runs (10 atoms, 180 k-points): from 15 s (bands at 100 k-points) to 20 s (bands at 320 k-points) on 16 vCPUs (AMD EPYC), summing to 67 s.", "BoltzTraP2, band interpolation and Boltzmann transport, 3 runs (10 atoms, 4 bands): from 7 s (231 irreducible k-points) to 9 s (100 irreducible k-points) on 4 vCPUs (AMD EPYC), summing to 25 s.", "Together these used 21 vCPU-minutes."]}}